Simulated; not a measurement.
{"step": "Rh(cod)(Cp)* → Rh(cod)* + (Cp)*", "covered_by": "O*, 8 in the cell, or 5.1 a nm²", "abbreviations": {"cod": "1,5-cyclooctadiene, C8H12", "Cp": "cyclopentadienyl, C5H5"}, "face": "Rh(111)", "about": "Part of a network of reactions for the thermal atomic layer deposition of Rh on itself. The slab was cut from the crystal at rev-vdW-DF2's lattice (a = 3.811 Å), and is 6.6 Å thick, with its lowest 50% of atoms held. In rev-vdW-DF2's tests of this slab with Cl, CO and an adatom, a finer k-mesh than the energies' moved an energy of adsorption by up to 0.01 eV (0.6%), a wider cell (where the site was the same) by 0.04 eV (2.1%), and more held layers by 0.06 eV (3.0%), where the percentages are of those energies' mean size. The clean slab has no moment in rev-vdW-DF2, but r²SCAN+rVV10 has a magnetic state that is 3 meV an atom lower, which isn't used.", "method": "Plane-wave PAW DFT in our DFT code. rev-vdW-DF2 made the structures and vibrations, from starts that learned potentials proposed, and r²SCAN+rVV10, optB88-vdW and RPBE are single points on those structures. optB88-vdW is close kin to rev-vdW-DF2, so their agreement shows little. RPBE has no dispersion, so it binds large fragments too weakly, to the slab and to each other. A star marks what is adsorbed. Energies are electronic, with no zero-point energy unless they say so. PET-MAD ran with D3 dispersion. The slab is Rh100, with its lowest 50 atoms held, in a cell of 1.57 nm² by 27.5 Å, with a dipole correction. Its k-mesh is 2×2 shifted for structures and 3×3 for energies, which are extrapolated from a Gaussian smearing of 0.2 eV. Each energy had a search for lower electronic states. rev-vdW-DF2's also tested for a magnet, and the other methods have spin only where it found one. In a bond or a structure the slab's atoms are marked (s) and the layer's (l), and z is from the slab's highest atom under the layer alone. Atoms count as bonded within 1.22 times the sum of their covalent radii plus 0.1 Å, and hollows of different stacking aren't told apart. Wavenumbers are with the slab held still, so by the reduced mass the stretch of a bond to one of its atoms is too low, by up to about half where that atom is much the lighter. The layer is held still too, so the stretch of a heavy atom's bond to one of its light atoms can be several times too low. The layer's copies are spectators, and whatever the equation names is added to them. Every structure has that same count, which stay whole on the slab but are arranged anew, and its energy is taken against the layer alone, as its own search arranged it, which needn't be the lowest way. What is added can squeeze the spectators into the rest of a small cell, which can cost more than on a wide face at this coverage. Only a metal atom that is added, bare or in a complex, may bond to spectators, and not if one of its ligands is their like. Any other bond to one counts as another species, and so as another step. Whether such a layer would form, or last at a process's temperature, isn't tested here. Each reactant and product is at its lowest found, in a cell of its own with the whole layer. But Rh(cod)(Cp)* was sought by landing the free molecule, so a lower form may lie behind a barrier. A path may pass through such a form, and the values still count from the given one.", "the_layer_alone_in_rev-vdW-DF2": {"copies_by_their_bonds": {"O to 3 Rh": 8}}, "search": "The learned potential PET-MAD began 32 scans, tried tops in 144 further arrangements of the spectators, and refined the lowest. DFT tried 1 of its lowest paths, and a lower one may exist. Moves between sites, of the spectators too, are taken to be faster than the step.", "known_errors": ["Against 15 barriers of small molecules on Ru, Rh, Ir and NiAl, derived from measurements (three are those of functionals that match molecular beams, one of them RPBE), the mean absolute error was 0.41 eV (46% of the mean size) in rev-vdW-DF2, 0.50 (55%) in r²SCAN+rVV10, 0.35 (39%) in optB88-vdW and 0.16 (18%) in RPBE. On average rev-vdW-DF2 put the 7 from the gas 0.56 eV (77%) too low, the 5 splittings on the surface 0.29 eV (31%) too low and the 3 recombinations 0.28 eV (22%) too high. In rev-vdW-DF2, 29 differences between them of over 0.2 eV (0.87 on average) were 58% off, and 86% had the right sign. So rev-vdW-DF2 missed our pass mark (0.2 eV and 25%, with differences under 50% off and 85% right in sign). RPBE met it. Trends between faces are barely tested. No measured case had a halogen, a precursor or a large ligand, or was on Mo or a silicide.", "In all 26 whole reactions that were checked against tabulated enthalpies (of metal halides, carbonyls and RuO₄), all four methods put the way from the gaseous precursor to the film too far uphill, by a mean 1.6 to 1.9 eV a molecule (47% to 57% of the mean size). Their spread doesn't show this error, and how it's shared among the steps is unknown.", "That check is of clean faces. Among spectators only two values were checked, water's binding among O on Ru and CO's barrier to burning among O on Rh (with 0.44 of a layer, against the measured 0.5), and the mean absolute error was 0.18 eV (20% of the mean size) in rev-vdW-DF2, 0.33 (37%) in r²SCAN+rVV10, 0.18 (21%) in optB88-vdW and 0.27 (30%) in RPBE. These are too few for a pass.", "A lower arrangement may exist. A fragment that is no step's reactant has seldom had such a start.", "Of 161 random states and tops on covered faces, a search twice as long from another seed found one lower by over 0.1 eV for 29 (18%), by 1.12 eV at most, and only a higher one for 25. It found one for 1 of the 2 that had none.", "In 14 random cases with no spin in the narrower cells, VASP's r²SCAN+rVV10 gave the saddles' heights over their two ends within 0.008 eV of this program's on average (1.0% of their mean size), and 0.04 eV at worst."], "outcome": "The top is a saddle that was converged on DFT's forces, with a negative curvature along its mode. DFT relaxations from its two sides gave the structures before and after it. Those could stop at 0.05 eV/Å, so either may be a shelf and no true minimum. The saddle's mode hardly changes the reacting Rh–C distance, so it's mainly another motion, such as a turn, a slide or an approach to the slab.", "top_above_the_reactants_eV": {"covered": {"rev-vdW-DF2": 0.51, "r²SCAN+rVV10": 0.52, "optB88-vdW": 0.46, "RPBE": 0.6, "range": "0.14 eV, 27% of their mean size (0.06 eV without RPBE)"}}, "top_above_the_free_molecule_eV": {"covered": {"rev-vdW-DF2": -0.96, "r²SCAN+rVV10": -1.36, "optB88-vdW": -1.05, "RPBE": 0.94, "range": "2.30 eV, 213% of their mean size (0.40 eV without RPBE)", "signs": "differ, but only by RPBE's"}}, "rates": {"about": "By transition-state theory, at kT/h over the highest in free energy of the top and the two sides, with no tunnelling, diffusion or count of equivalent paths. Where two fragments meet, a constant is per site, and is to be multiplied by both coverages. The adsorbate's atoms vibrate harmonically on a rigid slab, with imaginary modes and those under 50 cm⁻¹ raised to that, which understates the entropy of what is loosely bound. They leave out the layer's own vibrations and the entropy of its arrangements. The products apart have no energy here, so no rise to them is counted.", "°C": [200, 300, 400], "forward": {"rev-vdW-DF2_zero_point_change_to_the_top_eV": -0.02, "rev-vdW-DF2_prefactor_over_the_top_at_300_°C_per_s": "1.6e+12", "log10_rate_constant_per_s": {"rev-vdW-DF2": [7.0, 7.9, 8.5], "r²SCAN+rVV10": [6.8, 7.8, 8.4], "optB88-vdW": [7.4, 8.3, 8.8], "RPBE": [6.0, 7.1, 7.8], "range": [1.4, 1.2, 1.0], "range_without_RPBE": [0.6, 0.5, 0.4]}}, "from_the_gas": {"about": "Of an ideal gas that is trapped at every collision, and then either leaves or takes this step, on 15 sites a nm². It assumes a free way to where the path begins, which may be a ready hole in the layer, so the real chance may be orders of magnitude lower.", "collisions_per_site_and_s_at_10_Pa": [4900.0, 4400.0, 4100.0], "log10_chance_per_collision_if_the_way_in_is_free": {"rev-vdW-DF2": [0.0, 0.0, 0.0], "r²SCAN+rVV10": [0.0, 0.0, 0.0], "optB88-vdW": [0.0, 0.0, 0.0], "RPBE": [-15.8, -13.9, -12.6], "range": [15.8, 13.9, 12.6], "range_without_RPBE": [0.0, 0.0, 0.0]}}}, "in_rev-vdW-DF2": {"apart": {"Rh(cod)(Cp)*": "C to 1 Rh (×4)"}, "along_the_path": {"before": {"eV_against_the_top_on_the_structures_mesh": -0.51, "parting_Rh1–C26_Å": 2.38, "bonded": "C to 1 Rh (×4)"}, "top": {"eV_against_the_top_on_the_structures_mesh": 0.0, "parting_Rh1–C26_Å": 2.23, "bonded": "C to 1 Rh (×5)"}, "after": {"eV_against_the_top_on_the_structures_mesh": -2.09, "parting_Rh1–C26_Å": 4.06, "bonded": "Rh to 1 Rh; C to 1 Rh (×5); Rh to a spectator's O (×2)"}}, "at_the_top": {"bonds_to_the_slab_Å": {"C22–Rh(s)": [2.14], "C24–Rh(s)": [2.26], "C26–Rh(s)": [2.2], "C28–Rh(s)": [2.2], "C30–Rh(s)": [2.23]}, "own_bonds_Å": {"Rh1–C2": 2.14, "Rh1–C4": 2.09, "C2–C4": 1.42, "C4–C6": 1.51, "C6–C9": 1.54, "Rh1–C12": 2.11, "C9–C12": 1.52, "Rh1–C14": 2.1, "C12–C14": 1.43, "C14–C16": 1.51, "C2–C19": 1.52, "C16–C19": 1.54, "C22–C24": 1.47, "Rh1–C26": 2.23, "C24–C26": 1.46, "C26–C28": 1.48, "C22–C30": 1.47, "C28–C30": 1.43}, "bader_charge_e": 0.4, "bader_charges_e": {"Rh1": 0.43, "C2": -0.09, "C4": -0.07, "C6": 0.05, "C9": 0.05, "C12": -0.06, "C14": -0.05, "C16": 0.06, "C19": 0.06, "C22": -0.08, "C24": -0.12, "C26": -0.23, "C28": -0.12, "C30": -0.08}, "work_function_eV": {"the_layer_alone": 6.08, "with_it": 4.04}, "wavenumbers_cm-1": "42i 28 34 45 68 75 93 122 157 163 176 233 259 304 323 328 361 382 400 448 466 486 527 551 590 661 672 737 751 756 763 775 786 787 807 818 824 861 873 879 882 910 921 933 962 969 980 988 993 1001 1026 1057 1070 1143 1158 1166 1198 1200 1214 1224 1251 1264 1282 1287 1316 1319 1322 1339 1351 1356 1412 1421 1436 1441 1452 1464 2866 2905 2912 2951 2962 2967 2971 2983 2995 3003 3011 3015 3024 3048 3080 3104 3112", "to_the_nearest_spectators_Å": ["H13–O(l) 2.47", "H13–O(l) 2.51", "H25–O(l) 2.78"], "structure_Å": "Rh1 0.00 0.00 4.22; C2 -0.19 0.30 6.33; H3 -0.29 -0.70 6.78; C4 -1.32 0.79 5.63; H5 -2.21 0.15 5.59; C6 -1.59 2.25 5.30; H7 -1.97 2.78 6.19; H8 -2.40 2.27 4.56; C9 -0.36 2.97 4.72; H10 -0.70 3.77 4.03; H11 0.23 3.46 5.51; C12 0.53 2.02 3.94; H13 0.58 2.21 2.86; C14 1.63 1.30 4.50; H15 2.43 1.03 3.80; C16 2.07 1.34 5.94; H17 2.77 0.51 6.09; H18 2.64 2.27 6.13; C19 0.89 1.19 6.92; H20 1.24 0.76 7.86; H21 0.46 2.17 7.16; C22 1.42 -2.44 2.05; H23 2.26 -2.93 2.56; C24 1.27 -0.98 2.07; H25 2.09 -0.31 2.30; C26 -0.15 -0.65 2.09; H27 -0.62 0.34 2.20; C28 -0.90 -1.93 2.14; H29 -1.93 -2.00 2.48; C30 0.05 -3.00 2.13; H31 -0.15 -4.01 2.49; Rh(s) 1.87 -2.69 -0.02; Rh(s) 0.54 -0.33 0.03; Rh(s) -0.79 -2.70 0.08; O(l) 1.97 3.48 1.26; O(l) -0.90 3.48 1.27; O(l) 4.56 -1.04 1.26"}}, "notes": ["The clean face's top is no saddle.", "In RPBE the reactant lies above the free molecule at this structure, so barriers and rates from that state mean little there."], "doubts": ["The barrier to getting through the layer from the gas has no estimate here, and may be what limits this step."], "run_times": ["a search for a fragment's layers with the learned potential PET-MAD (133 atoms): 1,316 s on 16 vCPUs (AMD EPYC).", "anneals by molecular dynamics, and relaxations with a learned potential, and not DFT (108 atoms): 112 s on one shared H100.", "relaxations with a learned potential, and not DFT (108 atoms): 1 s on one shared H100.", "rev-vdW-DF2 relaxation of a slab in our DFT code, 4 runs (108 atoms): 73 to 109 s each on 16 vCPUs (AMD EPYC).", "rev-vdW-DF2 single point on a slab in our DFT code, with a search for lower electronic states, 4 runs (108 to 139 atoms): 65 to 1,967 s each on 16 vCPUs (AMD EPYC, Intel Xeon).", "a search for a fragment's poses with the learned potential PET-MAD (131 atoms): 1,422 s on 16 vCPUs (AMD EPYC).", "a search for a step's saddles with the learned potential PET-MAD, 2 runs (131 to 139 atoms): 4,294 to 5,208 s each on 16 vCPUs (AMD EPYC, Intel Xeon).", "a search for a fragment's poses among spectators with the learned potential PET-MAD (139 atoms): 369 s on 16 vCPUs (AMD EPYC).", "rev-vdW-DF2 search for a saddle and its ends in our DFT code, with the learned potential PET-MAD choosing the steps (139 atoms): 3,107 s on 16 vCPUs (AMD EPYC).", "r²SCAN+rVV10 single point on a slab in our DFT code, with a search for lower electronic states, 2 runs (108 to 139 atoms): 341 to 869 s each on 16 vCPUs (AMD EPYC, Intel Xeon).", "optB88-vdW single point on a slab in our DFT code, with a search for lower electronic states, 2 runs (108 to 139 atoms): 108 to 180 s each on 16 vCPUs (AMD EPYC).", "RPBE single point on a slab in our DFT code, with a search for lower electronic states, 2 runs (108 to 139 atoms): 83 to 140 s each on 16 vCPUs (AMD EPYC, Intel Xeon).", "rev-vdW-DF2 force constants of an adsorbate by finite differences in our DFT code, 6 runs (139 atoms): 1,191 to 3,948 s each on 16 vCPUs (AMD EPYC, Intel Xeon)."]}